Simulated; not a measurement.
{"formula": "BiTeO4", "space_group": "Cc", "property": "electric field gradients and quadrupole couplings", "method": {"name": "r²SCAN", "program": "dft", "known_error": "In our tests on 74 crystals, 83 quadrupole couplings of various elements lay typically 10% from the measured ones, and within 25% four times in five, though small ones can be far off."}, "notes": ["The gradients are for atoms at rest. Vzz is the tensor's principal value of largest size. A coupling is the size of eQVzz/h, for the isotope's tabulated quadrupole moment Q (Stone, IAEA, INDC(NDS)-0833, 2021, and for Bi arXiv:2503.19488). A site's number counts its element's sites in the structure's order. The gradients are calculated with harder PAW data than usual, which can change the gradients at elements other than Bi by about a tenth.", "Spin–orbit coupling is left out, which can move the gradients at and beside Bi and Te. In our tests it moved some heavy elements' by next to nothing, and Bi's in Bi₂Se₃ by over half.", "The remaining notes are on the crystal's structure and ground state.", "With spin–orbit coupling a gap in r²SCAN is usually too narrow, so it needn't be nearer the real one than the gap without."], "caution": "Some of these results are doubtful; see the notes after them.", "values": {"sites": {"Bi1": {"Vzz_1e21_V_per_m2": 8.48, "asymmetry": 0.83, "Vzz_axis": "at 64° to its shortest bond (to O)", "isotope": "209Bi", "quadrupole_coupling_size_MHz": 86.6, "highest_NQR_line_MHz": 13.6}, "Bi2": {"Vzz_1e21_V_per_m2": -31.8, "asymmetry": 0.24, "Vzz_axis": "at 57° to its shortest bond (to O)", "isotope": "209Bi", "quadrupole_coupling_size_MHz": 325, "highest_NQR_line_MHz": 53.9}, "Te1": {"Vzz_1e21_V_per_m2": 11.1, "asymmetry": 0.3}, "Te2": {"Vzz_1e21_V_per_m2": -55.1, "asymmetry": 0.16}, "O1": {"Vzz_1e21_V_per_m2": 10.2, "asymmetry": 0.81, "isotope": "17O", "quadrupole_coupling_size_MHz": 6.3, "highest_NQR_line_MHz": 1.72}, "O2": {"Vzz_1e21_V_per_m2": 11.6, "asymmetry": 0.34, "isotope": "17O", "quadrupole_coupling_size_MHz": 7.17, "highest_NQR_line_MHz": 2.1}, "O3": {"Vzz_1e21_V_per_m2": 10.9, "asymmetry": 0.58, "isotope": "17O", "quadrupole_coupling_size_MHz": 6.75, "highest_NQR_line_MHz": 1.91}, "O4": {"Vzz_1e21_V_per_m2": -8.78, "asymmetry": 0.99, "isotope": "17O", "quadrupole_coupling_size_MHz": 5.44, "highest_NQR_line_MHz": 1.44}, "O5": {"Vzz_1e21_V_per_m2": 11.1, "asymmetry": 0.39, "isotope": "17O", "quadrupole_coupling_size_MHz": 6.85, "highest_NQR_line_MHz": 2.0}, "O6": {"Vzz_1e21_V_per_m2": 12.0, "asymmetry": 0.71, "isotope": "17O", "quadrupole_coupling_size_MHz": 7.4, "highest_NQR_line_MHz": 2.05}, "O7": {"Vzz_1e21_V_per_m2": 11.8, "asymmetry": 0.44, "isotope": "17O", "quadrupole_coupling_size_MHz": 7.32, "highest_NQR_line_MHz": 2.12}, "O8": {"Vzz_1e21_V_per_m2": 10.8, "asymmetry": 0.68, "isotope": "17O", "quadrupole_coupling_size_MHz": 6.68, "highest_NQR_line_MHz": 1.86}}}, "structure": {"cell": {"a": 12.84, "b": 5.606, "c": 10.297, "beta": 114.69}, "sites": [["Bi", "4a", 0, 0.0352, 0], ["Bi", "4a", 0.2248, 0.4554, 0.5849], ["Te", "4a", 0.0027, 0.4919, 0.239], ["Te", "4a", 0.2727, 0.0803, 0.8569], ["O", "4a", 0.0747, 0.2796, 0.4003], ["O", "4a", 0.1034, 0.2648, 0.8593], ["O", "4a", 0.1056, 0.3786, 0.16], ["O", "4a", 0.1845, 0.101, 0.6517], ["O", "4a", 0.3165, 0.3961, 0.8394], ["O", "4a", 0.3933, 0.0912, 0.3226], ["O", "4a", 0.4032, 0.2546, 0.626], ["O", "4a", 0.4291, 0.2161, 0.0873]], "relaxed_in": "r²SCAN", "starting_structure": "a calculated one from the Materials Project"}, "ground_state": {"method": "r²SCAN", "program": "dft", "energy_above_hull_meV_per_atom": 0, "magnetic_order": "none"}, "notes_on_the_results": {"notes": ["By Löwdin's projections, Bi1's p orbital along the axis of Vzz holds 0.48 electrons, and the two across it 0.50 each on average; Bi2's p orbital along the axis of Vzz holds 0.60 electrons, and the two across it 0.50 each on average. These counts move charge from anions to cations, so they compare only between sites with like neighbours, and to about 0.03 electron. In our tests an imbalance of under 0.2 electron followed the gradient poorly.", "Where the asymmetry is near 1, Vzz's sign and axis say little.", "The remaining notes are on the crystal's structure and ground state.", "Without spin–orbit coupling, a wide gap in r²SCAN of an oxide of Bi is typically within about 10% of the measured edge of absorption."]}, "run_times": {"this_property": ["r²SCAN single point with electric field gradients (24 atoms, 120 k-points, 800 eV cutoff): 55 s on 16 vCPUs (AMD EPYC).", "r²SCAN single point (24 atoms, 120 k-points): 26 s on 16 vCPUs (AMD EPYC).", "Together these used 22 vCPU-minutes."]}}